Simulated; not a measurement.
{"formula": "Sr2SiO4", "space_group": "P2_1/c", "property": "point defect", "of": {"defect": "N on O's site", "site": ["O", "4e", 0.2908, 0.0042, 0.5699]}, "method": {"name": "r²SCAN supercell at one k-point, searched from several starting structures in PBEsol, relaxed in VASP, given its energies by single points in our DFT code, corrected for its size, and set against HSE06's band edges, with VASP's changes of energy in a larger supercell of 252 atoms", "program": "VASP 6.6.1 for the supercells' structures, with our DFT code for their energies, our DFT code for the band edges and the permittivity, and pydefect 0.10.1 for the correction", "known_error": "Twenty-four acceptors' levels were 0.26 eV from measured ones on average, and mostly too deep; formation energies were 0.5 eV off for Schottky and Frenkel pairs, nearly all in halides, and a like calculation of neutral oxygen vacancies was 0.8 eV off; those tests had no larger supercell, with which 21 acceptors' error fell from 0.22 to 0.16 eV. All those tests but the oxygen vacancies' had VASP's energies for the supercells, and not our DFT code's. The cells weren't relaxed again in our DFT code, which would usually change the energies only slightly. A capture's relaxation and emission peak are more sensitive to that."}, "notes": ["The remaining notes are on the crystal's structure and ground state.", "The gap in r²SCAN is typically 20 to 30% too narrow, by our tests."], "caution": "Some of these results are doubtful; see the notes after them.", "values": {"host_band_gap_eV": 6.34, "stable_charges": [3, 2, 1, 0, -1], "transition_levels": [{"charges": "+3/+2", "above_valence_band_eV": 0.55, "below_conduction_band_eV": 5.79}, {"charges": "+2/+1", "above_valence_band_eV": 1.13, "below_conduction_band_eV": 5.2}, {"charges": "+1/0", "above_valence_band_eV": 1.98, "below_conduction_band_eV": 4.36}, {"charges": "0/-1", "above_valence_band_eV": 2.98, "below_conduction_band_eV": 3.36}], "formation_energy_with_fermi_level_at_valence_band_top_eV": {"+3": -1.82, "+2": -1.27, "+1": -0.14, "0": 1.84, "-1": 4.82}, "formation_energy_with_fermi_level_in_mid_gap_eV": 1.65, "growth_for_these_energies": {"favours_the_defect": "most", "chemical_potentials_from_elements_at_0_K_eV": {"N": -1.03, "O": -4.54}, "in_equilibrium_with": ["N₂ gas at 1000 K and 1 bar", "solid SrO from the Materials Project", "solid SrSiN₂ from the Materials Project"]}, "unpaired_electrons": {"+3": 0, "+2": 1, "+1": 0, "0": 1, "-1": 0}, "capture_of_a_carrier": {"charge_before": 0, "captures": "electron", "zero_phonon_line_eV": 3.36, "relaxation_energy_eV": 1.4, "mean_phonon_energy_meV": 62, "huang_rhys_factor": 22.6, "classical_barrier_to_nonradiative_capture_eV": 0.69, "emission_peak_if_radiative_eV": 1.96, "emission_width_at_300_K_eV": 0.76}}, "structure": {"cell": {"a": 5.672, "b": 7.089, "c": 11.007, "beta": 117.84}, "sites": [["Sr", "4e", 0.0296, 0.0004, 0.3026], ["Sr", "4e", 0.3135, 0.1579, 0.0767], ["Si", "4e", 0.3394, 0.7212, 0.0812], ["O", "4e", 0.155, 0.6773, 0.6411], ["O", "4e", 0.2428, 0.6817, 0.4291], ["O", "4e", 0.2908, 0.0042, 0.5699], ["O", "4e", 0.3459, 0.2307, 0.8222]], "relaxed_in": "r²SCAN", "starting_structure": "a calculated one from the Materials Project"}, "ground_state": {"method": "r²SCAN", "program": "our DFT code", "energy_above_hull_meV_per_atom": 0, "magnetic_order": "none"}, "notes_on_the_results": {"notes": ["Charges from +3 to −1 were calculated, in a supercell of 112 atoms whose images lie 12.1 Å apart. There, at one mean-value k-point, away from Γ, VASP relaxed 83 defect structures with PBEsol, and then, with r²SCAN, the best at each charge that the defect held. A relaxation stops, often at its first step in the second functional, once it is predicted to gain under 4 meV more in the first or 8 meV in the second, and that gain is counted. One that runs out of steps may have up to 50 meV left. The size correction (after Kumagai and Oba) uses a static permittivity of 9.8 to 14.8 by axis. Each of three sites of O had its own search through the charges. The numbers here are for the site O3, on which the defect costs least in r²SCAN, to within 0.05 eV, at a charge of 0. Of the four sites that O has, only three were calculated.", "Aligned by the mean electrostatic potential, HSE06's valence-band top lies 0.79 eV below r²SCAN's, and its conduction-band bottom 0.13 eV above r²SCAN's, whose gap is 5.41 eV with the supercell's settings. Unless it is said below, a deep level stays put while those edges move, so its depth changes by that edge's shift.", "The formation energies and levels are from single points in our DFT code with r²SCAN, at the same k-point, on the structures that VASP relaxed: the perfect cell's and the defect's at charges of +3, +2, +1, 0 and −1. The elements' energies are our DFT code's too, as the chemical potentials are. The structures, the spins, the orbitals that decide which states count, the changes in the larger supercell and the relaxation that follows a capture are VASP's. So are r²SCAN's own gap and band edges above, and the energy by which the perfect crystal traps a carrier, which therefore compares only roughly with the energies here. Any other structure's energy is VASP's, plus the two codes' difference at the nearest of those charges.", "With r²SCAN, VASP also relaxed the states that are stable or nearly so in a larger supercell, of 252 atoms whose images lie 15.3 Å apart, and corrected them likewise. That changed their energies by −0.22 eV at +3, −0.07 eV at +2, −0.02 eV at +1, −0.01 eV at 0 and 0.00 eV at −1. The results include those changes, while the structures, the relaxation that follows a capture and any other state's energy are the first cell's. Counting from the valence-band top, the first cell alone gave (+3/+2) at 0.39 eV; (+2/+1) at 1.08 eV; (+1/0) at 1.97 eV; (0/−1) at 2.98 eV. A still larger cell might move (+3/+2) by up to as much again, either way.", "At a charge of −1, it has 1 Si at 1.65 Å and 1 Sr at 2.36 Å, where O had 1 Si at 1.62 Å and 1 Sr at 2.40 Å. At a charge of 0, with one unpaired electron and 78% of the atoms' spin on one N, it has 1 Si at 1.70 Å and 1 Sr at 2.46 Å, where O had 1 Si at 1.62 Å and 1 Sr at 2.40 Å. At a charge of +1, it has 1 O at 1.59 Å, 1 Si at 1.77 Å and 1 Sr at 2.54 Å, where O had 1 Si at 1.62 Å and 1 Sr at 2.40 Å, and lies 0.6 Å off the site. At a charge of +2, with one unpaired electron and 64% of the atoms' spin on one N, it has 1 O at 1.43 Å, where O had 1 Si at 1.62 Å and 1 Sr at 2.40 Å (of which 1 Sr is now 2.66 Å away and 1 Si is now 1.84 Å away), and lies 0.7 Å off the site, and one O atom has moved 0.8 Å towards the defect's site. At a charge of +3, it has 1 O at 1.30 Å and 1 Sr at 2.58 Å, where O had 1 Si at 1.62 Å and 1 Sr at 2.40 Å (of which 1 Si is now 1.84 Å away), and one O atom has moved 1.7 Å towards the defect's site.", "At a charge of 0 the defect can capture an electron from the conduction-band bottom, which frees 3.36 eV. The atoms then move, by 3.7 amu^½ Å in mass-weighted distance, and give 1.40 eV to phonons, so the emission peaks at 1.96 eV. Of that relaxation, 0.43 eV is the correction for the cell's size, mostly for the ions' polarisation beyond it. The motion and its forces are only those within the cell. By the forces that set off that motion, the phonons' mean energy is 62 meV, and so the Huang–Rhys factor is 23. That makes the band 0.69 eV wide at half its height in the cold, and 0.76 eV at 300 K. The two states' parabolas cross 0.69 eV up, which is the classical barrier to capture without light. Any error in HSE06's gap passes into these energies. Stiff modes rule the phonons' mean energy, so the Huang–Rhys factor is a lower bound. In our tests in GaN, this method's emission peaks were 0.15 to 0.9 eV too low.", "The levels on the other sites are only for information, and are from r²SCAN's energies in the first supercell, counted from HSE06's valence-band top. On O4 it costs 0.24 eV less in mid-gap, and has (+3/+2) at 1.07 eV; (+2/0) at 1.40 eV; (0/−1) at 2.62 eV. On O1 it costs 0.21 eV less in mid-gap, and has (+1/0) at 1.33 eV; (0/−1) at 2.62 eV.", "N₂ and O₂ are taken as no richer than at 1000 K and 1 bar, and all else is at 0 K. With the Fermi level less than 0.63 eV above the valence-band top, or less than 1.51 eV below the conduction-band bottom, its energy is below zero, so it would form until it had pushed the Fermi level back.", "The level (+3/+2) lies inside r²SCAN's own valence band, and would leave the gap if it moved with that edge to HSE06's. By this method, the last hole at a charge of +3 and +2 is bound hardly more deeply, if at all, than one that traps itself in the perfect crystal, which gains 1.06 eV with its self-interaction avoided. So it may belong or pass to the host, and those charges may not be stable. Only the nearest neighbours are listed, so longer bonds may be left out. An element's sites are numbered in the order in which the structure lists them. HSE06 often makes so wide a gap too narrow, by a few tenths of an eV or, in the widest, by over 2 eV, so levels may lie further from one edge or both than is given, and one just inside the true gap may be missed. The edges' error also passes into the formation energies of charged states, and of those with a shallow or localised carrier."]}, "run_times": {"this_property": ["Our DFT code, r²SCAN single point, 7 runs: from 17 s (28 atoms, 24 k-points) to 3.8 min (112 atoms, 1 k-point, spin-polarised, charged cell) on 4 vCPUs, summing to 16 min.", "Our DFT code, HSE06 single point with band energies (28 atoms, 18 k-points, bands at 6 k-points): 2.5 min on 16 vCPUs (AMD EPYC).", "Our DFT code, r²SCAN single point with band energies (28 atoms, 48 k-points, bands at 4 k-points): 12 s on 16 vCPUs (AMD EPYC).", "Our DFT code, r²SCAN DFPT Γ-point phonons, permittivity and Born charges with their ground state (28 atoms, 24 k-points, further k-points of its own for the field's response): 69 s on 16 vCPUs (AMD EPYC).", "pydefect, finite-size charge corrections, 91 runs: 2 to 4 s each on 4 vCPUs, summing to 3.5 min.", "Its runs, timed or not, include those on the perfect crystal, and any on an element, but not those behind its hull of competing phases."]}}